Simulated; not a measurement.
{"series": "Wet etching by peracetic acid, as an oxidant, with 3 further water molecules: M–H with three M′H₃ groups", "what_changes": "the elements M and M′", "about": "These values are gathered from the members' own records, and the series may have further members that aren't given here. A pair of members is compared in the methods that have both. The methods disagree on it if two put it in opposite orders, each by more than any stated margin, and it's otherwise too close to tell if one is within that margin. Signs are counted likewise. A percentage is null where the mean size is within the margin. Agreement between methods doesn't show that they're right.", "quantities": [{"quantity": "the free-energy barrier at 25 °C, in kJ/mol, as the largest rise from the separate reactants, their complex or an intermediate", "methods_and_checks": ["Each cluster is a free molecule, whose name gives the bond that breaks after a dash, or as atoms 1 and 2 of its SMILES, and one step's rate isn't a film's etch rate. The functionals' values are def2-TZVPD single points by PySCF 2.15.1, in SMD water unless another continuum is named, on B3LYP-D4's structures, which a learned potential proposed, and with B3LYP-D4's vibrations. Any CCSD(T) is Psi4 1.11's DLPNO, with MP2's correction to the basis limit and ωB97M-V's solvation. The separate reactants are the cluster alone, and the etchant with its waters, each at 1 mol/L but for water, which is pure. Every method's barrier is along the path whose top is the lowest found by ωB97M-V, though it may start from a minimum beside that path, and every method's highest free energy is on that same path, which needn't be the lowest by the other methods. These calculations missed their check against measurements. ωB97M-V's barriers are 13 kJ/mol (17%) off on average for molecules in water, and order 49 of 53 clearly different pairs rightly, but its differences are about as far off as the measured ones are large. Against films' etch rates it's 27 kJ/mol (30%) off for Si, Ge and their compounds, and 44 (54%) too low for metals' oxides. It orders only 24 of 35 clear pairs of films rightly, and wrongly makes nitride faster than silica in dilute HF, and Ge slower than Si in H₂O₂.", "In our oxidations by peroxides, ωB97M-V is on average 14 kJ/mol (about 12% of the barrier) above CCSD(T) at 100 highest saddles whose O–O is over 1.7 Å, by up to 49, but on average level with it at 292 shorter ones. So a barrier with a long O–O is probably too high, and its choice between two mechanisms with unlike O–O lengths is unreliable.", "The products' complex is the lowest oxidised form that was found, which may lie further steps beyond the last saddle."], "members": [{"member": "Si(SiH₃)₃–H", "note": "Oxidation in one step. Its record lists a doubt.", "ωB97M-V": 143.7, "LC-ωPBE-D3(BJ)": 163.0, "ωB97M-V in C-PCM": 155.1}, {"member": "Si(GeH₃)₃–H", "note": "Oxidation in one step. Its record lists a doubt.", "ωB97M-V": 141.2, "PBE0-D3(BJ)": 107.7, "r²SCAN-D4": 74.6, "LC-ωPBE-D3(BJ)": 160.1, "ωB97M-V in C-PCM": 157.2}, {"member": "Ge(SiH₃)₃–H", "note": "Oxidation in one step. Its record lists a doubt.", "ωB97M-V": 127.0, "PBE0-D3(BJ)": 97.9, "r²SCAN-D4": 65.3, "LC-ωPBE-D3(BJ)": 145.0, "ωB97M-V in C-PCM": 138.6}, {"member": "Ge(GeH₃)₃–H", "note": "Oxidation in one step. Its record lists a doubt.", "ωB97M-V": 117.7, "PBE0-D3(BJ)": 89.2, "r²SCAN-D4": 58.3, "LC-ωPBE-D3(BJ)": 135.0, "ωB97M-V in C-PCM": 137.2}]}, {"quantity": "the path's highest free energy above the separate reactants at 25 °C, in kJ/mol", "methods_and_checks": ["Each cluster is a free molecule, whose name gives the bond that breaks after a dash, or as atoms 1 and 2 of its SMILES, and one step's rate isn't a film's etch rate. The functionals' values are def2-TZVPD single points by PySCF 2.15.1, in SMD water unless another continuum is named, on B3LYP-D4's structures, which a learned potential proposed, and with B3LYP-D4's vibrations. Any CCSD(T) is Psi4 1.11's DLPNO, with MP2's correction to the basis limit and ωB97M-V's solvation. The separate reactants are the cluster alone, and the etchant with its waters, each at 1 mol/L but for water, which is pure. Every method's barrier is along the path whose top is the lowest found by ωB97M-V, though it may start from a minimum beside that path, and every method's highest free energy is on that same path, which needn't be the lowest by the other methods. These calculations missed their check against measurements. ωB97M-V's barriers are 13 kJ/mol (17%) off on average for molecules in water, and order 49 of 53 clearly different pairs rightly, but its differences are about as far off as the measured ones are large. Against films' etch rates it's 27 kJ/mol (30%) off for Si, Ge and their compounds, and 44 (54%) too low for metals' oxides. It orders only 24 of 35 clear pairs of films rightly, and wrongly makes nitride faster than silica in dilute HF, and Ge slower than Si in H₂O₂.", "In our oxidations by peroxides, ωB97M-V is on average 14 kJ/mol (about 12% of the barrier) above CCSD(T) at 100 highest saddles whose O–O is over 1.7 Å, by up to 49, but on average level with it at 292 shorter ones. So a barrier with a long O–O is probably too high, and its choice between two mechanisms with unlike O–O lengths is unreliable.", "The products' complex is the lowest oxidised form that was found, which may lie further steps beyond the last saddle."], "members": [{"member": "Si(SiH₃)₃–H", "ωB97M-V": 143.7, "LC-ωPBE-D3(BJ)": 163.0, "ωB97M-V in C-PCM": 155.1}, {"member": "Si(GeH₃)₃–H", "ωB97M-V": 141.2, "PBE0-D3(BJ)": 107.7, "r²SCAN-D4": 74.6, "LC-ωPBE-D3(BJ)": 160.1, "ωB97M-V in C-PCM": 157.2}, {"member": "Ge(SiH₃)₃–H", "ωB97M-V": 127.0, "PBE0-D3(BJ)": 97.9, "r²SCAN-D4": 65.3, "LC-ωPBE-D3(BJ)": 145.0, "ωB97M-V in C-PCM": 138.6}, {"member": "Ge(GeH₃)₃–H", "ωB97M-V": 117.7, "PBE0-D3(BJ)": 89.2, "r²SCAN-D4": 58.3, "LC-ωPBE-D3(BJ)": 135.0, "ωB97M-V in C-PCM": 137.2}]}, {"quantity": "the free energy of the whole reaction with the neutral reagent, between separate molecules with no explicit water at 25 °C, in kJ/mol", "methods_and_checks": ["Each cluster is a free molecule, whose name gives the bond that breaks after a dash, or as atoms 1 and 2 of its SMILES, and one step's rate isn't a film's etch rate. The functionals' values are def2-TZVPD single points by PySCF 2.15.1, in SMD water unless another continuum is named, on B3LYP-D4's structures, which a learned potential proposed, and with B3LYP-D4's vibrations. Any CCSD(T) is Psi4 1.11's DLPNO, with MP2's correction to the basis limit and ωB97M-V's solvation. The separate reactants are the cluster alone, and the etchant with its waters, each at 1 mol/L but for water, which is pure.", "Against eight measured equilibria, ωB97M-V's net reactions are 28 kJ/mol (109%) too favourable for the four in which HF replaces a borate's OH, and 6 (47%) off on average for the rest."], "members": [{"member": "Si(SiH₃)₃–H", "ωB97M-V": -395.1, "PBE0-D3(BJ)": -386.7, "r²SCAN-D4": -381.6, "LC-ωPBE-D3(BJ)": -396.7, "CCSD(T)": -402.4, "ωB97M-V in C-PCM": -390.6}, {"member": "Si(GeH₃)₃–H", "ωB97M-V": -400.2, "PBE0-D3(BJ)": -391.2, "r²SCAN-D4": -386.9, "LC-ωPBE-D3(BJ)": -401.4, "CCSD(T)": -408.5, "ωB97M-V in C-PCM": -395.9}, {"member": "Ge(SiH₃)₃–H", "ωB97M-V": -343.7, "PBE0-D3(BJ)": -336.9, "r²SCAN-D4": -330.9, "LC-ωPBE-D3(BJ)": -344.6, "CCSD(T)": -349.4, "ωB97M-V in C-PCM": -335.7}, {"member": "Ge(GeH₃)₃–H", "ωB97M-V": -351.7, "PBE0-D3(BJ)": -344.7, "r²SCAN-D4": -339.4, "LC-ωPBE-D3(BJ)": -352.5, "CCSD(T)": -358.4, "ωB97M-V in C-PCM": -341.2}], "agreement": {"margin": 4.0, "all methods": {"on_each_member's_sign": {"agree": 4, "disagree": 0}, "on_each_pair's_order": {"agree": 6, "disagree": 0}}, "PBE0-D3(BJ) against ωB97M-V": {"on_each_member's_sign": {"agree": 4, "disagree": 0}, "on_each_pair's_order": {"agree": 6, "disagree": 0}, "mean_difference": 7.8, "mean_absolute_difference_as_percent_of_the_mean_size": 2.1, "mean_absolute_difference_in_changes_between_members_as_percent_of_their_mean_size": 3.8}, "r²SCAN-D4 against ωB97M-V": {"on_each_member's_sign": {"agree": 4, "disagree": 0}, "on_each_pair's_order": {"agree": 6, "disagree": 0}, "mean_difference": 13.0, "mean_absolute_difference_as_percent_of_the_mean_size": 3.5, "mean_absolute_difference_in_changes_between_members_as_percent_of_their_mean_size": 1.9}, "LC-ωPBE-D3(BJ) against ωB97M-V": {"on_each_member's_sign": {"agree": 4, "disagree": 0}, "on_each_pair's_order": {"agree": 6, "disagree": 0}, "mean_difference": -1.12, "mean_absolute_difference_as_percent_of_the_mean_size": 0.3, "mean_absolute_difference_in_changes_between_members_as_percent_of_their_mean_size": 1.3}, "CCSD(T) against ωB97M-V": {"on_each_member's_sign": {"agree": 4, "disagree": 0}, "on_each_pair's_order": {"agree": 6, "disagree": 0}, "mean_difference": -7.0, "mean_absolute_difference_as_percent_of_the_mean_size": 1.9, "mean_absolute_difference_in_changes_between_members_as_percent_of_their_mean_size": 3.9}, "ωB97M-V in C-PCM against ωB97M-V": {"on_each_member's_sign": {"agree": 4, "disagree": 0}, "on_each_pair's_order": {"agree": 6, "disagree": 0}, "mean_difference": 6.83, "mean_absolute_difference_as_percent_of_the_mean_size": 1.8, "mean_absolute_difference_in_changes_between_members_as_percent_of_their_mean_size": 10.4}}}]}